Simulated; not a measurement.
{"material": "amorphous Al₅₇Si₂₃K₂₀ oxide", "family": "silicate glasses and oxynitrides", "design": {"base": "Al", "second": "K", "second_percent": 20, "third": "Si", "third_percent": 23, "fourth": null, "fourth_percent": 0, "nitrogen": 0}, "nominal_atomic_percent": {"Al": 23.6, "K": 8.28, "O": 58.59, "Si": 9.52}, "method": "One cell of this glass, which learned potentials quenched from the melt and DFT then relaxed. One cell's values scatter about the glass's. Springs kept the hot anions from pairing. So fast a quench leaves more disorder than a real glass has, and the composition may really crystallise or unmix. VASP then calculated the cells in r²SCAN+rVV10 at one k-point, without spin. A cell counts as relaxed if no force is over 0.15 eV/Å. A learned potential proposes how the ions follow a strain or a field, and directions in which it slides are pinned. That can leave one cell's modulus a fifth too high. The moduli are Voigt's averages, an upper bound. Neighbours are counted within 1.32 times the cation's usual distance to its three nearest anions, and their means are over the cations. The mean bond length averages each kind of bond's median. The formation energy is from the elements' crystals and molecules, whose runs had their own cutoff and k-meshes, with no correction. The electrons' responses are plain r²SCAN's. The spectrum is of independent electrons on a finer mesh, with the empty bands raised by HSE06's shift. Tauc's line is fitted where α is 30,000 to 200,000 per cm, and no gap is given where it ends well below the cells' lowest transitions. The index is at 633 nm, from ε∞ in a finite field, with that spectrum's dispersion.", "check_against_measurements": {"summary": "Against measurements on dense films and bulk glasses of oxides and oxynitrides, this method's mean error, and its root-mean-square error in a change, were: density 1% low and 5% (45 cases); Young's modulus 18% low and 21% (29 cases); index 1% high and 3% (34 cases); dielectric constant κ 3% low and 37% (76 cases); Tauc gap 13% low and 23% (31 cases, and 1 with no value). Over amorphous materials of all sorts, they were 1% high and 2% for 50 bond lengths, and 1% high and 13% for 53 coordination numbers. No formation energy or thermal conductivity was compared.", "properties": {"density": {"bar": "met", "least_change_taken_as_resolved": "12%"}, "Young's modulus": {"bar": "missed, with an error in a change of 21% (23% among films), against a bar of 11% and 64% for predicting no change", "least_change_taken_as_resolved": "26%"}, "refractive index": {"bar": "missed, with an error in a change of 4.1% among films, against a bar of 3.5% and 19% for predicting no change", "least_change_taken_as_resolved": "7%"}, "dielectric constant κ": {"bar": "missed, with an error in a change of 37% (45% among films), against a bar of 15% and 90% for predicting no change", "least_change_taken_as_resolved": "45%"}, "Tauc gap": {"bar": "missed, with an error in a change of 23%, against a bar of 9% and 39% for predicting no change", "least_change_taken_as_resolved": "26%"}, "mean bond length": {"bar": "missed, with an error in a change of 2.7% among films, against a bar of 2% and 22% for predicting no change", "least_change_taken_as_resolved": "4%"}, "mean coordination number": {"bar": "missed, with an error in a change of 13% (15% among films), against a bar of 10% and 69% for predicting no change", "least_change_taken_as_resolved": "17%"}}}, "atoms_in_the_cell": {"Al": 23, "K": 9, "O": 57, "Si": 9}, "density_g_per_cm3": 2.4, "youngs_modulus_gpa": 67.792, "mean_coordination": 4.61, "mean_bond_length_angstrom": 2.099, "formation_energy_ev_per_atom": -3.014, "static_dielectric_constant": 6.597, "refractive_index": 1.514, "tauc_gap_ev": 5.502, "bulk_modulus_gpa": 44.864, "shear_modulus_gpa": 27.157, "electronic_dielectric_constant": 2.26, "hse06_gap_between_levels_at_gamma_ev": 5.021, "failures": [], "structure_from_the_learned_potential": {"cubic_cell_side_angstrom": 11.416, "positions_angstrom": {"Al": [[10.064, 2.944, 7.09], [7.33, 0.594, 10.629], [10.663, 3.509, 10.312], [0.753, 7.881, 7.39], [8.293, 7.928, 3.428], [7.5, 3.198, 11.166], [0.542, 1.426, 9.1], [7.231, 2.428, 8.12], [9.236, 11.36, 8.255], [8.924, 3.044, 4.458], [2.294, 0.428, 1.975], [8.414, 1.06, 2.118], [2.182, 8.58, 5.446], [3.837, 9.709, 3.306], [4.86, 3.136, 6.187], [8.169, 5.28, 9.308], [9.571, 6.257, 6.991], [2.667, 1.553, 7.105], [5.022, 0.108, 1.064], [11.329, 1.965, 1.159], [4.392, 0.677, 4.716], [6.034, 2.612, 3.155], [0.53, 10.955, 6.921]], "K": [[5.891, 10.461, 7.032], [0.933, 4.06, 5.026], [10.584, 10.439, 0.062], [0.014, 0.589, 4.084], [3.307, 8.61, 11.074], [5.082, 6.663, 4.355], [7.375, 8.717, 11.288], [3.985, 2.353, 10.543], [3.023, 5.401, 8.31]], "O": [[7.763, 3.902, 5.401], [1.841, 7.058, 6.312], [10.263, 7.392, 11.06], [3.247, 0.005, 3.482], [1.042, 10.574, 2.016], [1.402, 1.905, 2.011], [0.606, 7.392, 9.045], [7.031, 6.31, 10.055], [9.074, 8.535, 4.834], [3.779, 8.922, 4.86], [1.074, 8.856, 4.101], [7.936, 1.673, 0.533], [10.434, 7.852, 6.834], [3.194, 3.197, 6.709], [0.43, 8.124, 1.532], [5.217, 10.1, 2.196], [10.728, 10.362, 5.842], [8.789, 1.653, 7.754], [6.01, 4.336, 2.841], [8.528, 11.077, 9.817], [8.873, 3.937, 10.237], [6.882, 2.084, 9.786], [11.056, 11.372, 8.465], [3.349, 0.155, 0.638], [7.522, 4.236, 7.992], [6.764, 8.732, 3.601], [10.489, 5.94, 1.858], [5.516, 4.834, 6.292], [1.498, 9.461, 6.98], [5.492, 1.546, 1.913], [3.802, 0.484, 6.312], [8.222, 4.494, 1.369], [9.971, 3.919, 3.359], [2.24, 1.412, 8.826], [5.855, 11.103, 4.459], [5.984, 11.067, 11.107], [4.388, 6.266, 10.532], [5.902, 2.129, 7.138], [9.55, 6.312, 8.832], [0.043, 5.089, 10.209], [10.595, 3.565, 0.822], [7.802, 2.155, 3.376], [10.245, 4.703, 6.745], [9.199, 8.242, 1.916], [10.119, 0.99, 1.909], [6.044, 4.161, 11.146], [2.879, 8.736, 2.217], [10.085, 2.294, 5.487], [11.032, 2.864, 8.587], [7.746, 10.903, 2.44], [1.115, 1.072, 6.441], [8.692, 9.962, 7.246], [6.265, 6.352, 1.117], [7.858, 6.33, 6.592], [7.791, 6.254, 3.289], [4.927, 2.382, 4.534], [0.02, 1.813, 10.778]], "Si": [[10.9, 6.521, 9.816], [7.027, 5.376, 2.188], [9.81, 4.49, 1.897], [5.797, 5.773, 11.016], [7.125, 4.89, 6.463], [10.42, 7.427, 1.279], [9.645, 9.229, 6.133], [1.318, 9.062, 2.526], [6.517, 10.27, 3.241]]}}, "structure_relaxed_by_dft": {"cubic_cell_side_angstrom": 11.393, "positions_angstrom": {"Al": [[10.041, 2.942, 7.069], [7.317, 0.57, 10.601], [10.631, 3.498, 10.285], [0.774, 7.863, 7.394], [8.263, 7.905, 3.429], [7.471, 3.168, 11.128], [0.562, 1.446, 9.055], [7.214, 2.409, 8.093], [9.232, 11.338, 8.24], [8.886, 3.027, 4.439], [2.293, 0.391, 1.96], [8.423, 1.051, 2.11], [2.197, 8.554, 5.452], [3.841, 9.679, 3.302], [4.863, 3.137, 6.139], [8.151, 5.258, 9.275], [9.558, 6.263, 6.971], [2.687, 1.578, 7.138], [5.009, 0.076, 1.02], [11.321, 1.954, 1.13], [4.365, 0.677, 4.713], [5.998, 2.589, 3.104], [0.544, 10.939, 6.918]], "K": [[5.88, 10.463, 7.025], [0.964, 4.157, 5.092], [10.615, 10.403, 0.01], [0.08, 0.66, 4.095], [3.24, 8.553, 11.055], [5.072, 6.641, 4.332], [7.381, 8.674, 11.251], [3.628, 2.61, 10.964], [3.189, 5.417, 8.203]], "O": [[7.734, 3.919, 5.351], [1.862, 7.032, 6.318], [10.224, 7.387, 11.036], [3.229, 11.387, 3.479], [1.019, 10.545, 2.048], [1.456, 1.903, 1.918], [0.609, 7.39, 9.049], [6.996, 6.287, 10.0], [9.078, 8.501, 4.819], [3.789, 8.9, 4.859], [1.069, 8.789, 4.118], [7.925, 1.653, 0.529], [10.439, 7.846, 6.823], [3.202, 3.204, 6.668], [0.419, 8.095, 1.54], [5.215, 10.079, 2.194], [10.738, 10.357, 5.811], [8.78, 1.646, 7.745], [5.965, 4.313, 2.801], [8.534, 11.042, 9.801], [8.845, 3.919, 10.209], [6.873, 2.054, 9.754], [11.049, 11.345, 8.46], [3.33, 0.07, 0.624], [7.508, 4.216, 7.961], [6.743, 8.717, 3.625], [10.452, 5.916, 1.844], [5.5, 4.839, 6.276], [1.513, 9.444, 6.974], [5.427, 1.544, 1.852], [3.771, 0.484, 6.306], [8.193, 4.469, 1.356], [9.945, 3.89, 3.347], [2.275, 1.473, 8.862], [5.834, 11.098, 4.448], [6.007, 10.981, 11.086], [4.348, 6.228, 10.505], [5.919, 2.125, 7.062], [9.536, 6.288, 8.809], [0.04, 5.077, 10.213], [10.57, 3.543, 0.81], [7.762, 2.146, 3.345], [10.222, 4.702, 6.714], [9.159, 8.222, 1.917], [10.128, 0.989, 1.916], [6.02, 4.136, 11.114], [2.867, 8.705, 2.228], [10.037, 2.277, 5.475], [11.003, 2.874, 8.564], [7.748, 10.881, 2.45], [1.107, 1.111, 6.509], [8.699, 9.951, 7.219], [6.248, 6.338, 1.093], [7.844, 6.328, 6.583], [7.75, 6.235, 3.279], [4.901, 2.375, 4.493], [0.023, 1.811, 10.735]], "Si": [[10.876, 6.507, 9.803], [6.998, 5.356, 2.168], [9.781, 4.462, 1.885], [5.771, 5.749, 10.975], [7.113, 4.885, 6.441], [10.382, 7.407, 1.279], [9.654, 9.219, 6.105], [1.302, 9.028, 2.544], [6.509, 10.254, 3.242]]}}, "run_times": ["melt and quench on the learned potential PET-MAD-S 1.6 (with VASP's single points, to correct its pressure), 6 runs (98 to 102 atoms): 5,362 to 9,650 s each on 4 vCPUs (AMD EPYC).", "r²SCAN+rVV10 relaxation in VASP, 6 runs (98 to 102 atoms): 242 to 1,609 s each on 16 vCPUs (AMD EPYC, Intel Xeon).", "r²SCAN response to a field in VASP, 4 runs (98 to 102 atoms): 789 to 2,060 s each on 16 vCPUs (AMD EPYC, Intel Xeon).", "r²SCAN response to a field in VASP (again, by damped steps, as the Born charges had missed their sum rule), 4 runs (98 to 102 atoms): 2,034 to 3,134 s each on 16 vCPUs (AMD EPYC).", "r²SCAN+rVV10 force constants in VASP, 4 runs (98 to 102 atoms): 475 to 953 s each on 16 vCPUs (AMD EPYC).", "r²SCAN+rVV10 elastic constants in VASP, 6 runs (98 to 102 atoms): 712 to 1,847 s each on 16 vCPUs (AMD EPYC, Intel Xeon).", "HSE06 levels in VASP, 4 runs (98 to 102 atoms): 127 to 228 s each on 16 vCPUs (AMD EPYC).", "r²SCAN optical spectrum in VASP, 4 runs (98 to 102 atoms): 516 to 1,000 s each on 16 vCPUs (AMD EPYC, Intel Xeon)."]}